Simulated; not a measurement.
{"formula": "KNaSe3", "space_group": "Cmc2_1", "property": "refractive index and optical absorption", "method": {"name": "r²SCAN+rVV10 by independent particles, moved to HSE06's gap, without excitons, local fields, phonons or spin–orbit coupling", "program": "dft", "known_error": "In our tests on 54 crystals with direct gaps over 1.2 eV, it missed the refractive index measured below the gap by 3% on average, while Abbe numbers were about a quarter too high, and absorption near the edge was often only half the measured."}, "notes": ["Local fields, which are strong in a molecule or a molecular ion, would lower the index most along its bonds, and can halve the birefringence.", "The onsets share the error of HSE06's gap. In our tests on 150 semiconductors to which it gave 1 to 4 eV, HSE06 missed the measured gap by 0.3 eV on average, and was up to about 1 eV too narrow in ionic ones.", "Coordinates of k are in the reciprocal axes of the conventional cell."], "caution": "The crystal's structure or ground state is in some doubt; see the notes after the results.", "structure": {"cell": {"a": 7.593, "b": 9.609, "c": 7.421}, "sites": [["K", "4a", 0, 0.0769, 0], ["Na", "4a", 0, 0.3975, 0.2177], ["Se", "4a", 0, 0.2962, 0.6442], ["Se", "8b", 0.2422, 0.3368, 0.8442]], "relaxed_in": "r²SCAN+rVV10", "starting_structure": "a calculated one, made by putting other elements into a structure from the Materials Project or the Crystallography Open Database and relaxing it with the learned potential PET-OMat"}, "values": {"refractive_index_at_long_wavelengths": 2.54, "electronic_permittivity": 6.46, "refractive_index_at_589_nm": 2.88, "refractive_index_at_589_nm_by_polarisation": {"along a": 3.52, "along b": 2.21, "along c": 2.81}, "birefringence_at_long_wavelengths": 0.93, "birefringence_at_589_nm": 1.312, "abbe_number": null, "onset_of_direct_absorption_at_1_per_μm_eV": 1.79, "onset_above_band_gap_eV": 0.19, "onset_of_direct_absorption_at_10_per_μm_eV": 1.91, "direct_absorption_at_589_nm_per_μm": 16, "efficiency_of_an_ideal_solar_cell_0.5_μm_thick_by_direct_absorption_percent": 23.7}, "ground_state": {"method": "r²SCAN+rVV10", "program": "dft", "energy_above_hull_meV_per_atom": 21, "magnetic_order": "none"}, "notes_on_the_results": {"notes": ["Every transition is moved up by 0.53 eV, which makes the least direct gap 1.78 eV, as in HSE06. The band gap in HSE06 is 1.60 eV, and without phonons nothing is absorbed between the two.", "The transition across r²SCAN+rVV10's least direct gap, at the zone-boundary point k = (0, 1, 0), is weak: its Kane energy 2|p|²/m is 0.76 eV, as a mean over polarisations (2.3 along a, 0.00 along b and 0.00 along c). The first transition at that point whose mean Kane energy is 1 eV or more lies 2.03 eV higher.", "Some polarisation reaches 1 per μm at 1.78 eV, and at 2.12 eV all of them do, a spread of 0.34 eV. By axis, it is first reached at 1.78 eV along a, 2.12 eV along b and 1.82 eV along c.", "Up to 9 eV, the mean ε₂, smoothed by 0.1 eV, has peaks of 5.7 at 2.7 eV, 5.8 at 3.8 eV, 5.1 at 5.3 eV and 5.9 at 7.5 eV.", "Light of 589 nm lies above the direct gap, so the index there is the real part of a complex one, which we haven't tested and which can change fast with the wavelength. The mean index doesn't rise from 656 nm to 486, where it is 3.38 and 3.06, so it has no Abbe number.", "Sunlight (AM1.5G) offers 25.4 mA/cm² above the band gap of 1.60 eV, of which a film 500 nm thick on a mirror, with no reflection at its front, absorbs 19.9 by direct transitions. With only the radiative loss of a perfect absorber with that gap, a film's efficiency would be 23.7%.", "The remaining notes are on the crystal's structure and ground state.", "The crystal's relaxation moved far from the starting structure.", "At its size, the gap in r²SCAN+rVV10 is typically 20 to 40% too narrow, by our tests, and can be under half the real one."]}, "run_times": {"this_property": ["HSE06 single point with band energies (10 atoms, 64 k-points, bands at 3 k-points): 47 s on 16 vCPUs (Intel Xeon).", "r²SCAN+rVV10 single point with independent-particle optics (10 atoms, 60 k-points, 30-point k-mesh for the optics, 115 bands, k·p interpolation between the k-points): 37 s on 4 vCPUs (AMD EPYC).", "r²SCAN+rVV10 single point with independent-particle optics (10 atoms, 60 k-points, 1 k-point for the optics, 16 empty bands): 35 s on 4 vCPUs (Intel Xeon).", "Together these used 17 vCPU-minutes."]}}